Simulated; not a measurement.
{"formula": "Cu2InAlSe3S", "space_group": "P1", "property": "elastic stiffness", "method": {"name": "r²SCAN, from the stresses under strains of about 1% with the atoms relaxed, at 0 K", "program": "dft", "known_error": "In our tests of r²SCAN on semiconductors and insulators without moments, the bulk modulus was typically 6% from the measured one (167 crystals), and the shear modulus 4%, mostly too high (57)."}, "notes": ["The constants are the independent ones, in Voigt's notation, with x along a and y in the plane of a and b.", "The first three moduli are a polycrystal's, as Hill's means of Reuss's and Voigt's bounds, and they give the sound speeds and the Debye temperature. The hydrostatic bulk modulus is a single crystal's, in the limit of zero pressure. The minimum conductivity is Cahill's estimate of what vibrations alone would carry in the same solid fully disordered, at high temperature, and isn't the crystal's.", "An elastically stable crystal can still have unstable vibrations.", "The remaining notes are on the crystal's structure and ground state.", "r²SCAN puts Cu's and Ag's filled d levels too high, so such a compound's gap is typically 0.6 to 1.1 eV too narrow, and can close."], "structure": {"cell": {"a": 5.62, "b": 5.626, "c": 6.855, "alpha": 113.94, "beta": 113.94, "gamma": 90.16}, "sites": [["Cu", "1a", 0, 0, 0], ["Cu", "1a", 0.2374, 0.7029, 0.472], ["In", "1a", 0.7251, 0.2295, 0.4848], ["Al", "1a", 0.4758, 0.473, 0.9921], ["Se", "1a", 0.1289, 0.624, 0.7517], ["Se", "1a", 0.5946, 0.0918, 0.7514], ["Se", "1a", 0.8626, 0.8275, 0.2236], ["S", "1a", 0.3441, 0.3604, 0.2231]], "relaxed_in": "r²SCAN", "starting_structure": "a calculated one from the Open Quantum Materials Database"}, "values": {"bulk_modulus_GPa": 69.3, "shear_modulus_GPa": 27.9, "young_modulus_GPa": 73.9, "poisson_ratio": 0.32, "elastically_stable": true, "elastic_constants_GPa": {"C11": 91.5, "C12": 56.6, "C13": 58.4, "C22": 92.6, "C23": 58.4, "C33": 92.7, "C44": 38.6, "C55": 39.3, "C66": 37.9, "C14": 0.2, "C15": -0.5, "C16": -0.3, "C24": 0.6, "C25": 0.0, "C26": 0.9, "C34": 0.6, "C35": -0.5, "C36": 0.0, "C45": 0.3, "C46": 0.1, "C56": -0.6}, "density_g_per_cm3": 5.04, "hydrostatic_bulk_modulus_GPa": 69.3, "bulk_modulus_bounds_GPa": [69.3, 69.3], "shear_modulus_bounds_GPa": [25.8, 30.1], "universal_anisotropy_index": 0.82, "bulk_over_shear_modulus": 2.48, "young_moduli_along_x_y_z_GPa": [47.7, 48.6, 46.8], "linear_compressibilities_along_x_y_z_per_TPa": [5.0, 4.85, 4.58], "longitudinal_sound_speed_km_per_s": 4.6, "transverse_sound_speed_km_per_s": 2.36, "mean_sound_speed_km_per_s": 2.64, "debye_temperature_K": 280, "minimum_lattice_thermal_conductivity_W_per_m_K": 0.66}, "ground_state": {"method": "r²SCAN", "program": "dft", "energy_above_hull_meV_per_atom": 24, "magnetic_order": "none"}, "run_times": {"this_property": ["r²SCAN relaxation in a fixed cell for the elastic constants, 13 runs (8 atoms, 336 k-points): from 33 s (4 steps) to 64 s (5 steps) on 16 vCPUs (AMD EPYC), summing to 10 min."]}}